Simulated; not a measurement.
{"fragment": "I", "formula": "I", "covered_by": "Si*, 18 in the cell, or 11.8 a nm²", "face": "TaSi₂(10-12)", "about": "Part of a network of reactions for the thermal atomic layer deposition of TaSi2 on itself. The slab was cut from the crystal at rev-vdW-DF2's lattice (a = 4.800, c = 6.586 Å), and is 7.6 Å thick, with its lowest 52% of atoms held and Si outermost. In rev-vdW-DF2 it had the lowest surface energy of 24 endings of 6 low-index faces that aren't polar, each in its smallest cell, at chemical potentials midway between those of the film's equilibria with its two neighbouring solids. In rev-vdW-DF2's tests of this slab with Cl, CO and an adatom, a finer k-mesh than the energies' moved an energy of adsorption by up to 0.009 eV (0.6%), a wider cell (where the site was the same) by 0.01 eV (0.7%), and more held layers by 0.06 eV (3.8%), where the percentages are of those energies' mean size.", "method": "Plane-wave PAW DFT in our DFT code. rev-vdW-DF2 made the structures and vibrations, from starts that learned potentials proposed, and r²SCAN+rVV10, optB88-vdW and RPBE are single points on those structures. optB88-vdW is close kin to rev-vdW-DF2, so their agreement shows little. RPBE has no dispersion, so it binds large fragments too weakly, to the slab and to each other. A star marks what is adsorbed. Energies are electronic, with no zero-point energy unless they say so. PET-MAD ran with D3 dispersion. The slab is Ta27Si60, with its lowest 45 atoms held, in a cell of 1.53 nm² by 25 Å, with a dipole correction. Its k-mesh is 2×2 shifted for structures and 3×3 shifted for energies, which are extrapolated from a Gaussian smearing of 0.2 eV. Each energy had a search for lower electronic states. rev-vdW-DF2's also tested for a magnet, and the other methods have spin only where it found one. In a bond or a structure the slab's atoms are marked (s) and the layer's (l), and z is from the slab's highest atom under the layer alone. Atoms count as bonded within 1.22 times the sum of their covalent radii plus 0.1 Å, and hollows of different stacking aren't told apart. Wavenumbers are with the slab held still, so by the reduced mass the stretch of a bond to one of its atoms is too low, by up to about half where that atom is much the lighter. The layer is held still too, so the stretch of a heavy atom's bond to one of its light atoms can be several times too low. The layer serves as the surface. Its atoms stay near their places in the lowest arrangement found in which all touch the slab, and none of the slab's moves by over about 1.8 Å. Each energy is taken against that layer alone. Whatever the equation names is added to the whole layer. Whether such a layer would form, or last at a process's temperature, isn't tested here.", "the_layer_alone_in_rev-vdW-DF2": {"copies_by_their_bonds": {"Si to 1 Si and 1 Ta": 5, "Si to 3 Si and 1 Ta": 4, "Si to 2 Si and 2 Ta": 4, "Si to 1 Si": 2, "Si to 4 Si and 2 Ta": 1, "Si to 1 Si and 2 Ta": 1, "no bond to the slab": 1}, "contacts_of_bonding_length_between_copies": {"Si–Si": 20}, "it_rebuilds_the_face": "It moves atoms of the slab by up to about 1.6 Å."}, "known_errors": ["Against 9 binding energies of H, O and small molecules on Ru, Rh and Ir, derived from measurements, the mean absolute error was 0.33 eV (29% of the mean size) in rev-vdW-DF2, 0.49 (43%) in r²SCAN+rVV10, 0.33 (29%) in optB88-vdW and 0.29 (25%) in RPBE. In rev-vdW-DF2, all of them were too strong. RPBE's error is mostly that of NH₃ and two alkanes, which it binds too weakly or not at all. In rev-vdW-DF2, 7 differences between them of over 0.2 eV (0.61 on average) were 25% off, and 100% had the right sign. So rev-vdW-DF2 missed our pass mark (0.2 eV and 25%, with differences under 50% off and 85% right in sign). Trends between faces are barely tested. No measured case had a halogen, a precursor or a large ligand, or was on Mo or a compound.", "That check is of clean faces. Among spectators only two values were checked, water's binding among O on Ru and CO's barrier to burning among O on Rh (with 0.44 of a layer, against the measured 0.5), and the mean absolute error was 0.18 eV (20% of the mean size) in rev-vdW-DF2, 0.33 (37%) in r²SCAN+rVV10, 0.18 (21%) in optB88-vdW and 0.27 (30%) in RPBE. These are too few for a pass.", "A lower arrangement may exist. A fragment that is no step's reactant has seldom had such a start.", "Of 161 random states and tops on covered faces, a search twice as long from another seed found one lower by over 0.1 eV for 29 (18%), by 1.12 eV at most, and only a higher one for 25. It found one for 1 of the 2 that had none.", "In 14 random cases with no spin in the narrower cells, VASP's r²SCAN+rVV10 gave the saddles' heights over their two ends within 0.008 eV of this program's on average (1.0% of their mean size), and 0.04 eV at worst."], "search": "The learned potential PET-MAD relaxed 32 starts. Another learned potential relaxed the lowest again, with more starts. DFT relaxed 3 of the proposed structures.", "reaction": "I(g) → I*", "its_energy_eV": {"covered": {"rev-vdW-DF2": -2.65, "r²SCAN+rVV10": -2.71, "optB88-vdW": -2.65, "RPBE": -2.28, "range": "0.43 eV, 17% of their mean size (0.06 eV without RPBE)", "signs": "agree"}, "clean": {"rev-vdW-DF2": -2.78, "r²SCAN+rVV10": -2.81, "optB88-vdW": -2.75, "RPBE": -2.03}}, "rise_from_the_clean_face_eV": {"rev-vdW-DF2": 0.13, "r²SCAN+rVV10": 0.1, "optB88-vdW": 0.1, "RPBE": -0.24, "range": "0.37 eV, 260% of their mean size (0.03 eV without RPBE)", "signs": "differ, but only by RPBE's"}, "in_rev-vdW-DF2": {"bonded": "I to 1 Si", "bonded_on_the_clean_face": "I to 1 Si and 2 Ta", "bonds_to_the_slab_Å": {"I1–Si(l)": [2.48]}, "bader_charge_e": -0.46, "work_function_eV": {"the_layer_alone": 4.92, "with_it": 4.97}, "structure_Å": "I1 0.00 0.00 3.93; Si(l) 0.05 0.56 1.51"}, "notes_on_the_results": {"doubts": ["I* on the clean face moves an atom of the slab by 1.39 Å, so it doesn't simply lie on the face as that was cut."]}, "run_times": ["a search for a fragment's layers with the learned potential PET-MAD (120 atoms): 3,167 s on 16 vCPUs (AMD EPYC).", "anneals by molecular dynamics, and relaxations with a learned potential, and not DFT (105 atoms): 94 s on one shared H100.", "relaxations with a learned potential, and not DFT, 2 runs (105 to 106 atoms): 2 to 5 s each on one shared H100.", "rev-vdW-DF2 relaxation of a slab in our DFT code, 8 runs (105 to 106 atoms): 73 to 217 s each on 16 vCPUs (AMD EPYC, Intel Xeon).", "rev-vdW-DF2 single point on a slab in our DFT code, with a search for lower electronic states, 4 runs (105 to 106 atoms): 61 to 586 s each on 16 vCPUs (AMD EPYC, Intel Xeon).", "a search for a fragment's poses with the learned potential PET-MAD (106 atoms): 79 s on 16 vCPUs (Intel Xeon).", "r²SCAN+rVV10 single point on a slab in our DFT code, with a search for lower electronic states, 2 runs (105 to 106 atoms): 172 to 485 s each on 16 vCPUs (AMD EPYC, Intel Xeon).", "optB88-vdW single point on a slab in our DFT code, with a search for lower electronic states, 2 runs (105 to 106 atoms): 97 to 104 s each on 16 vCPUs (AMD EPYC, Intel Xeon).", "RPBE single point on a slab in our DFT code, with a search for lower electronic states, 2 runs (105 to 106 atoms): 51 to 87 s each on 16 vCPUs (AMD EPYC, Intel Xeon).", "rev-vdW-DF2 force constants of an adsorbate by finite differences in our DFT code (106 atoms): 312 s on 16 vCPUs (Intel Xeon)."]}